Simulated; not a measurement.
{"formula": "Ca2Ir5InB2", "space_group": "P4/mbm", "property": "Mössbauer parameters", "of": {"nucleus": "193Ir"}, "method": {"name": "r²SCAN", "program": "dft", "known_error": "These runs use's own PAW data, which differ from the ground state's."}, "notes": ["Spin–orbit coupling is left out, which can move the gradients at and beside Ir and In. In our tests it moved some heavy elements' by next to nothing, and Bi's in Bi₂Se₃ by over half.", "Where the asymmetry is near 1, the signs and Vzz's axis say little."], "caution": "Some of these results are doubtful; see the notes after them.", "structure": {"cell": {"a": 9.9, "c": 3.012}, "sites": [["Ca", "4g", 0.1783, 0.6783, 0], ["Ir", "2c", 0, 0.5, 0.5], ["Ir", "8j", 0.0685, 0.2283, 0.5], ["In", "2a", 0, 0, 0], ["B", "4g", 0.3797, 0.8797, 0]], "relaxed_in": "r²SCAN", "starting_structure": "a calculated one from the Alexandria database"}, "values": {"sites": {"Ir1": {"isomer_shift_mm_per_s": -0.04, "quadrupole_splitting_mm_per_s": -1.85, "Vzz_1e21_V_per_m2": -10.8, "asymmetry": 0.81, "Vzz_axis": "at right angles to c"}, "Ir2": {"isomer_shift_mm_per_s": -0.42, "quadrupole_splitting_mm_per_s": 2.46, "Vzz_1e21_V_per_m2": 13.9, "asymmetry": 0.97}}, "mean_isomer_shift_mm_per_s": -0.35}, "ground_state": {"method": "r²SCAN", "program": "dft", "energy_above_hull_meV_per_atom": 70, "magnetic_order": "none"}, "notes_on_the_results": {"notes": ["The parameters are for atoms at rest. Velocities are for the γ ray of 73 keV. The splitting has the sign of eQVzz, for the ground level's tabulated quadrupole moment Q of +751 mb (Stone, IAEA, INDC(NDS)-0833, 2021). A site's number counts its element's sites in the structure's order.", "At Ir2, a coarser mesh of k-points changes the quadrupole splitting by 0.14 mm/s.", "At Ir2 the asymmetry is so near 1 that the quadrupole splitting and Vzz have no sign.", "By Löwdin's projections in the DFT code, Ir1's d orbitals hold 7.90 electrons, and dxy + dx²−y² − (dxz + dyz)/2 − dz² is +0.29, with z along the axis of Vzz; Ir2's d orbitals hold 8.05 electrons, and dxy + dx²−y² − (dxz + dyz)/2 − dz² is +0.10, with z along the axis of Vzz. These counts move charge from anions to cations, so they compare only between sites with like neighbours, and to about 0.03 electron. A positive imbalance makes Vzz more positive, but uneven p orbitals, which aren't counted, often outweigh it.", "The isomer shift is against Ir metal, from the density at the nucleus by a straight line that is fitted to the measured shifts of 7 sites. So few sites make the known error itself unsure, and five of them are complex ions, which we calculated in salts of our own choice."]}, "run_times": {"this_property": ["r²SCAN single point with electric field gradients (20 atoms, 650 k-points): 56 s on 4 vCPUs (Intel Xeon).", "r²SCAN single point with electric field gradients on a coarser k-mesh as a check (20 atoms, 288 k-points): 58 s on 4 vCPUs (Intel Xeon).", "r²SCAN single point (20 atoms, 288 k-points): 20 s on 16 vCPUs (Intel Xeon).", "Together these used 13 vCPU-minutes."]}}